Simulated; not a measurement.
{"formula": "RbAmO2", "space_group": "P6_3/mmc", "property": "plasma frequency and Fermi velocity", "method": {"name": "r²SCAN", "program": "The DFT code and BoltzTraP2 26.3.1", "known_error": "In our tests on 28 metals, its plasma frequencies missed the measured ones by 13% in the median and were mostly too high, most of all in the magnets Fe and FeSn, at 1.7 and 2.6 times the measured."}, "notes": ["BoltzTraP2 interpolated the bands from 260 irreducible k-points. The sums over the Fermi surface are at 300 K, without spin–orbit coupling. The plasma frequency is Drude's, unscreened. All electrons are taken to have one mean free path λ, which isn't calculated. Correlations that make electrons heavier are left out.", "In reality an actinide's 5f bands are much changed by spin–orbit coupling and by correlation, which are left out, so these figures are only a rough guide wherever those bands reach the Fermi level.", "These are the figures of the magnetic order that is given, and can change much with that order.", "The remaining notes are on the crystal's structure and ground state.", "Nearly all the compounds of Am from which the hull is built are copies of like elements' compounds, so a missing competing phase is likelier than usual.", "A partly filled 5f shell has several states in r²SCAN, and a calculation can end in one that is up to 0.1 eV per atom above the lowest, with another gap and another ranking of the magnetic orders. In our tests against measurement, r²SCAN bound trivalent americium too weakly, by about 0.8 eV for each Am atom, and tetravalent by 0.4. So it can make americium divalent where it really isn't.", "The ground state's moments on americium are the spins alone, without the orbital moments that spin–orbit coupling brings. In trivalent americium, the usual kind, the orbital moment cancels the spin, so americium may really have no moment.", "r²SCAN can give a metal moments that are too large, or that the real one lacks, and can choose the wrong order."], "caution": "Some of these results are doubtful; see the notes after them.", "values": {"plasma_frequency_eV": 0.3, "rms_fermi_velocity_1e5_m_per_s": 0.84, "resistivity_times_mean_free_path_1e-16_ohm_m2": 497, "lowest_plasma_frequency_eV": 0.12, "highest_plasma_frequency_eV": 0.36, "resistivity_times_mean_free_path_along_best_axis_1e-16_ohm_m2": 360, "resistivity_times_mean_free_path_along_worst_axis_1e-16_ohm_m2": null, "spin_polarisation_of_current_percent": 100}, "structure": {"cell": {"a": 3.627, "c": 12.93}, "sites": [["Rb", "2c", "1/3", "2/3", 0.25], ["Am", "2a", 0, 0, 0], ["O", "4f", "1/3", "2/3", 0.5888]], "relaxed_in": "r²SCAN", "starting_structure": "a guess, made by putting other elements into another crystal's structure, with its cell estimated from like compounds, by learned potentials and a fit to DFT's volumes"}, "ground_state": {"method": "r²SCAN", "program": "dft", "energy_above_hull_meV_per_atom": 0, "magnetic_order": "ferromagnetic", "kind_of_order_is_decided_in_this_method": false}, "notes_on_the_results": {"notes": ["The plasma frequency is 0.36 eV in the ab plane and 0.12 along c, with a root mean square of 0.30.", "The resistivity times λ is 360 × 10⁻¹⁶ Ω m² in the ab plane and 2100 along c, with a harmonic mean of 497. A product of over 999 isn't given as a value, since it is only rough, and the k-mesh's noise can make it far too low.", "The mean plasma frequency is 0.30 eV for the majority spin and 0.00 eV for the minority spin, which add in squares. In these sums the two spins have 0.09 and 0.00 states per eV and atom. With one relaxation time, the current's spin polarisation is 100%, in favour of the majority spin.", "A plasma frequency under 0.2 eV may be mostly the k-mesh's noise.", "In this method it has few carriers, whose number rests on a slight overlap of the bands, so these figures are only rough.", "The remaining notes are on the crystal's structure and ground state.", "The magnetic order is undecided, since the lowest states are too close to rank with confidence.", "r²SCAN puts the filled 5f levels of americium too high and the empty ones too low, which can close a gap, and then makes its magnetic order unreliable. Such salts are usually insulators, so the real crystal may well have a gap.", "Spin–orbit coupling takes the ground state's density of states at the Fermi level from 0.14 to 0.39 per eV per atom."]}, "run_times": {"this_property": ["r²SCAN single point with band energies, 5 runs (8 atoms, 784 k-points, spin-polarised): from 16 s (bands at 111 k-points) to 39 s (bands at 320 k-points) on 16 vCPUs (Intel Xeon), summing to 2.4 min.", "BoltzTraP2, band interpolation and Boltzmann transport, 3 runs (8 atoms, 6 bands): from 3 s (63 irreducible k-points) to 3 s (260 irreducible k-points) on 4 vCPUs, summing to 9 s.", "Together these used 39 vCPU-minutes."]}}